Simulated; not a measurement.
{"formula": "Li7Cu6O12", "space_group": "P-1", "property": "plasma frequency and Fermi velocity", "method": {"name": "r²SCAN", "program": "The DFT code and BoltzTraP2 26.3.1", "known_error": "In our tests on 28 metals, its plasma frequencies missed the measured ones by 13% in the median and were mostly too high, most of all in the magnets Fe and FeSn, at 1.7 and 2.6 times the measured."}, "notes": ["BoltzTraP2 interpolated the bands from 1190 irreducible k-points. The sums over the Fermi surface are at 300 K, without spin–orbit coupling. The plasma frequency is Drude's, unscreened. All electrons are taken to have one mean free path λ, which isn't calculated. Correlations that make electrons heavier are left out.", "These are the figures of the magnetic order that is given, and can change much with that order.", "The remaining notes are on the crystal's structure and ground state.", "Without a U, r²SCAN can turn an insulating oxide or halide with moments into a metal.", "r²SCAN can give a metal moments that are too large, or that the real one lacks, and can choose the wrong order."], "caution": "Some of these results are doubtful; see the notes after them.", "values": {"plasma_frequency_eV": 0.76, "rms_fermi_velocity_1e5_m_per_s": 1.19, "resistivity_times_mean_free_path_1e-16_ohm_m2": 115, "lowest_plasma_frequency_eV": 0.17, "highest_plasma_frequency_eV": 0.97, "resistivity_times_mean_free_path_along_best_axis_1e-16_ohm_m2": 73.3, "resistivity_times_mean_free_path_along_worst_axis_1e-16_ohm_m2": null, "spin_polarisation_of_current_percent": 99}, "structure": {"cell": {"a": 5.182, "b": 6.857, "c": 7.97, "alpha": 108.04, "beta": 102.88, "gamma": 99.31}, "sites": [["Li", "1a", 0, 0, 0], ["Li", "2i", -0.0464, 0.0611, 0.3427], ["Li", "2i", 0.0339, 0.3434, 0.9142], ["Li", "2i", 0.0532, 0.4324, 0.6301], ["Cu", "2i", 0.4775, 0.7708, 0.851], ["Cu", "2i", 0.4988, 0.7295, 0.1786], ["Cu", "2i", 0.4934, 0.76, 0.5164], ["O", "2i", 0.2601, 0.6296, 0.2843], ["O", "2i", 0.2256, 0.7014, 0.6218], ["O", "2i", 0.2423, 0.639, 0.9544], ["O", "2i", 0.2421, 0.1935, 0.5976], ["O", "2i", 0.2613, 0.1573, 0.9222], ["O", "2i", 0.2811, 0.105, 0.2492]], "relaxed_in": "r²SCAN", "starting_structure": "a calculated one from the Materials Project"}, "ground_state": {"method": "r²SCAN", "program": "dft", "energy_above_hull_meV_per_atom": 42, "magnetic_order": "ferromagnetic", "kind_of_order_is_decided_in_this_method": false}, "notes_on_the_results": {"notes": ["The plasma frequency is 0.97 eV at 25° from [111], 0.87 at 15° from [11−1] and 0.17 at 16° from [1−10], with a root mean square of 0.76.", "The resistivity times λ is 73.3 × 10⁻¹⁶ Ω m² at 24° from [111], 84.9 at 18° from [11−1] and 1300 at 15° from [1−10], with a harmonic mean of 115. A product of over 999 isn't given as a value, since it is only rough, and the k-mesh's noise can make it far too low.", "The mean plasma frequency is 0.76 eV for the majority spin and 0.04 eV for the minority spin, which add in squares. In these sums the two spins have 0.16 and 0.00 states per eV and atom. With one relaxation time, the current's spin polarisation is 99%, in favour of the majority spin.", "A plasma frequency under 0.2 eV may be mostly the k-mesh's noise.", "In this method it has few carriers, whose number rests on a slight overlap of the bands, so these figures are only rough.", "The remaining notes are on the crystal's structure and ground state.", "The crystal's relaxation moved far from the starting structure.", "The magnetic order is undecided, since the lowest states are too close to rank with confidence."]}, "run_times": {"this_property": ["r²SCAN single point with band energies, 7 runs (25 atoms, 480 k-points, spin-polarised): from 2.0 min (bands at 320 k-points) to 3.8 min (bands at 396 k-points) on 16 vCPUs (Intel Xeon), summing to 20 min.", "BoltzTraP2, band interpolation and Boltzmann transport, 3 runs (25 atoms, 7 bands): from 4 s (164 irreducible k-points) to 8 s (1,190 irreducible k-points) on 4 vCPUs (AMD EPYC), summing to 16 s.", "Together these used 5.4 vCPU-hours."]}}